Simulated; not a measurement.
{"formula": "Sc3Hf2TiN6", "space_group": "C2/m", "property": "Bader charges", "method": {"name": "r²SCAN, with Bader's analysis of the density", "program": "our DFT code", "known_error": "In our tests on over 100 crystals, our DFT code's and VASP's mean charges of an element differed by 0.01 e in the median, and by about 0.3 e at most, in perchlorates, where our DFT code's match a calculation with all the electrons."}, "notes": ["A Bader charge is not an oxidation state: in a salt it's usually smaller, and in an alloy it also counts how the atoms share the space.", "Our own script averages the atoms' charges, and gives any maximum of the density on a bond between two like atoms of a non-metal or metalloid to those atoms.", "Electrons between the atoms, as in an electride, count as an atom's unless the density has a maximum there.", "The values leave out spin–orbit coupling."], "values": {"mean_charges_e": {"Sc": 1.79, "Hf": 2.21, "Ti": 1.8, "N": -1.93}, "mean_basin_volumes_Å3": {"Sc": 8.8, "Hf": 10.6, "Ti": 8.5, "N": 12.9}}, "structure": {"cell": {"a": 13.788, "b": 3.154, "c": 6.317, "beta": 103.55}, "sites": [["Sc", "2a", 0, 0, 0], ["Sc", "4i", 0.3362, 0, 0.6649], ["Hf", "4i", 0.3365, 0, 0.173], ["Ti", "2c", 0, 0, 0.5], ["N", "4i", 0.1643, 0, 0.5844], ["N", "4i", 0.1676, 0, 0.0794], ["N", "4i", 0.4993, 0, 0.2564]], "relaxed_in": "r²SCAN", "starting_structure": "a calculated one from the Alexandria database"}, "ground_state": {"method": "r²SCAN", "program": "our DFT code", "energy_above_hull_meV_per_atom": 18, "magnetic_order": "none"}, "run_times": {"this_property": ["Our DFT code, r²SCAN single point with Bader charges (12 atoms, 756 k-points): 15 s on 16 vCPUs (AMD EPYC)."]}}